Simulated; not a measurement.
{"formula": "ZrNiSn", "space_group": "F-43m", "property": "Mössbauer parameters", "of": {"nucleus": "119Sn"}, "method": {"name": "r²SCAN", "program": "dft", "known_error": "In our tests its isomer shifts missed 27 measured ones by 0.12 mm/s on average, and its splittings were typically a quarter off, and too large for tin(II)."}, "notes": ["The parameters are for atoms at rest. Velocities are for the γ ray of 23.87 keV.", "The isomer shift is against CaSnO₃ or SnO₂, from the density at the nucleus by a straight line that is fitted to the measured shifts of 27 sites. How well it ranks similar crystals hasn't been tested.", "The values leave out spin–orbit coupling.", "The remaining notes are on the crystal's structure and ground state.", "In an intermetallic compound, boride, carbide or silicide of a transition metal, the gap in r²SCAN can be too wide as well as too narrow."], "caution": "The crystal's structure or ground state is in some doubt; see the notes after the results.", "structure": {"cell": {"a": 6.114}, "sites": [["Zr", "4a", 0, 0, 0], ["Ni", "4c", 0.25, 0.25, 0.25], ["Sn", "4b", 0.5, 0.5, 0.5]], "relaxed_in": "r²SCAN", "starting_structure": "a calculated one from the Materials Project"}, "values": {"sites": {"Sn": {"isomer_shift_mm_per_s": 1.52, "quadrupole_splitting_mm_per_s": 0}}}, "ground_state": {"method": "r²SCAN", "program": "dft", "energy_above_hull_meV_per_atom": 0, "magnetic_order": "none"}, "notes_on_the_results": {"notes": ["By Löwdin's projections, Sn's valence shell holds 1.37 s and 3.26 p electrons. These counts move charge from anions to cations, so they compare only between sites with like neighbours, and to about 0.03 electron. In a few test crystals an s electron was worth about +3.6 mm/s of shift, and a p electron −0.4.", "The remaining notes are on the crystal's structure and ground state.", "Learned potentials relaxed some other structures of this formula and put them higher, and DFT didn't calculate them, so one may still be lower."]}, "run_times": {"this_property": ["r²SCAN single point with electric field gradients (3 atoms, 9×9×9 k-mesh): 4 s on 4 vCPUs (AMD EPYC).", "r²SCAN single point (3 atoms, 9×9×9 k-mesh): 5 s on 4 vCPUs (AMD EPYC).", "Together these used 36 vCPU-seconds."]}}